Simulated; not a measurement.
{"material": "antimonene on ZnPS₃", "family": "stacked monolayers of unlike semiconductors", "design": {"first": "ZnPS3", "second": "antimonene"}, "what": "The band offsets of one monolayer on another. The barrier for an electron is the second sheet's conduction edge less the first's, and for a hole the first's valence edge less the second's. Where a sheet's two faces are of different elements, the one named last faces the other sheet. A polar sheet's free structure may be given either way up. No sheet's stability was tested. Structures are Cartesian, in Å.", "method": "Each free sheet is relaxed in r²SCAN+rVV10 within its structure type, after a rough relaxation in PBEsol. Its band edges against the vacuum are HSE06's, with r²SCAN's shift by spin–orbit coupling. A slightly strained common cell, relaxed in r²SCAN+rVV10, adds the dipole that joining makes. It stands for a twisted or incommensurate stack, on which the spacing and binding depend. The sheets' mixing of states and screening of each other are left out, as are excitons, and an alloy is one ordered cell. All is in VASP, without spin polarisation.", "check_against_measurements": {"summary": "No barrier for electrons was scored against a measurement in this family. Five between dichalcogenides of Mo, W or Pt were missed by 0.07 eV on average (Baranowski 2017, Li 2021, Catanzaro 2023, Zhao 2024, Zhang 2025). The one that was found for another sheet, from MoS₂ into BN, is converted from two measurements for holes that disagree (Xing 2020, Huberich 2026), and the calculation is 1.3 eV under their mean. The barrier for holes failed its check, mostly through doubtful measurements that it missed by up to 2.8 eV, as from WSe₂ into SnS₂ (Zribi 2019). It was 0.4 to 0.5 eV too small into BN from three dichalcogenides (Ulstrup 2019, Sushko 2020, Magorrian 2022), and 0.4 too large from MoSe₂ into PbI₂ (Xiao 2020). From WS₂ into GaS it is 0.97 eV, against 0.58 for stoichiometric GaS and 0.92 for a sulphur-poor film (Lu 2021). The least change below is a guess from those misses. No binding energy was checked.", "properties": {"barrier for electrons": {"bar": "unchecked", "least_change_taken_as_resolved": "0.6 eV"}}, "failed": {"barrier for holes": "an error in a change of 1.12 eV, against a bar of 0.35 and 1.07 for predicting no change, mostly through three doubtful measurements among nine"}}, "caution": "Some of these results are doubtful; see the notes after them.", "first": {"name": "ZnPS3", "formula": "ZnPS3", "structure_type": "a honeycomb of cations around pairs of P, like FePS₃", "edges_against_the_facing_vacuum_eV": {"r2SCAN": {"valence": -6.322, "conduction": -3.535}, "HSE06": {"valence": -6.744, "conduction": -3.314}, "HSE06_with_spin_orbit_shift": {"valence": -6.748, "conduction": -3.318}}, "edges_in_this_cell's_zone": ["K", "Γ"], "gap_eV": 3.43, "least_direct_gap_eV": 3.683, "vacuum_rise_from_far_to_facing_side_eV": 0.0, "before_relaxing": {"symbols": ["Zn", "P", "S", "Zn", "P", "S", "S", "S", "S", "S"], "cell": [[6.01046, -0.0, 0.0], [-3.00523, 5.205211, 0.0], [0.0, 0.0, 17.233791]], "positions": [[-0.002636, 3.471663, 8.616895], [-0.002636, 0.001522, 7.511393], [1.977072, 0.001522, 7.0], [3.002595, 1.736592, 8.616895], [3.002595, 5.206733, 9.722397], [3.992448, 3.492256, 10.233791], [0.987218, 1.715998, 10.233791], [1.022887, 5.206733, 10.233791], [2.012741, 3.492256, 7.0], [-0.992489, 1.715998, 7.0]]}, "relaxed": {"symbols": ["Zn", "P", "S", "Zn", "P", "S", "S", "S", "S", "S"], "cell": [[5.941912, 0.0, 0.0], [-2.970956, 5.145847, 0.0], [0.0, 0.0, 17.199653]], "positions": [[-0.002606, 3.432069, 8.599826], [5.939306, 0.001505, 7.505527], [1.957733, 0.001505, 6.999999], [2.96835, 1.716787, 8.599826], [5.939306, 0.001505, 9.694125], [3.948519, 3.449649, 10.199653], [0.977563, 1.699208, 10.199653], [3.978968, 0.001505, 10.199653], [1.988181, 3.449649, 6.999999], [4.959137, 1.699208, 6.999999]]}}, "second": {"name": "antimonene", "formula": "Sb", "structure_type": "a buckled honeycomb", "edges_against_the_facing_vacuum_eV": {"r2SCAN": {"valence": -5.048, "conduction": -3.543}, "HSE06": {"valence": -5.178, "conduction": -3.441}, "HSE06_with_spin_orbit_shift": {"valence": -4.907, "conduction": -3.442}}, "edges_in_this_cell's_zone": ["Γ", "0.59 Å⁻¹ from Γ"], "gap_eV": 1.466, "least_direct_gap_eV": 1.919, "vacuum_rise_from_far_to_facing_side_eV": -0.0, "before_relaxing": {"symbols": ["Sb", "Sb"], "cell": [[4.292, 0.0, 0.0], [-2.146, 3.716981, 0.0], [0.0, 0.0, 15.506512]], "positions": [[0.0, 0.0, 7.0], [0.0, 2.477987, 8.506512]]}, "relaxed": {"symbols": ["Sb", "Sb"], "cell": [[4.071427, 0.0, 0.0], [-2.035714, 3.525959, 0.0], [0.0, 0.0, 15.631252]], "positions": [[0.0, 0.0, 7.0], [0.0, 2.35064, 8.631252]]}}, "alignment": "type I, with both carriers lowest in antimonene", "barriers_from_first_into_second_eV": {"electron": -0.03, "hole": -1.935}, "stack": {"principal_strains": [[0.014, 0.014], [-0.0134, -0.0134]], "spacing_A": 3.727, "rigid_binding_meV_per_A2": 11.77, "rise_of_second_sheet_by_the_dipole_eV": 0.094, "before_relaxing": {"symbols": ["Zn", "P", "S", "Zn", "P", "S", "S", "S", "S", "S", "Zn", "P", "S", "Zn", "P", "S", "S", "S", "S", "S", "Zn", "P", "S", "Zn", "P", "S", "S", "S", "S", "S", "Zn", "P", "S", "Zn", "P", "S", "S", "S", "S", "S", "Sb", "Sb", "Sb", "Sb", "Sb", "Sb", "Sb", "Sb", "Sb", "Sb", "Sb", "Sb", "Sb", "Sb", "Sb", "Sb", "Sb", "Sb"], "cell": [[12.050185, 0.0, 0.0], [-6.025092, 10.435766, 0.0], [0.0, 0.0, 22.754906]], "positions": [[-0.002642, 3.480114, 8.599827], [6.02245, 0.001526, 7.505528], [1.985139, 0.001526, 7.0], [3.009904, 1.74082, 8.599827], [6.02245, 0.001526, 9.694126], [4.003794, 3.49794, 10.199654], [0.991248, 1.722995, 10.199654], [4.03467, 0.001526, 10.199654], [2.016014, 3.49794, 7.0], [5.02856, 1.722995, 7.0], [-3.015188, 8.697997, 8.599827], [3.009904, 5.219409, 7.505528], [-1.027407, 5.219409, 7.0], [-0.002642, 6.958703, 8.599827], [3.009904, 5.219409, 9.694126], [0.991248, 8.715824, 10.199654], [-2.021298, 6.940878, 10.199654], [1.022123, 5.219409, 10.199654], [-0.996532, 8.715824, 7.0], [2.016014, 6.940878, 7.0], [6.02245, 3.480114, 8.599827], [12.047543, 0.001526, 7.505528], [8.010232, 0.001526, 7.0], [9.034997, 1.74082, 8.599827], [12.047543, 0.001526, 9.694126], [10.028887, 3.49794, 10.199654], [7.016341, 1.722995, 10.199654], [10.059762, 0.001526, 10.199654], [8.041106, 3.49794, 7.0], [11.053653, 1.722995, 7.0], [3.009904, 8.697997, 8.599827], [9.034997, 5.219409, 7.505528], [4.997686, 5.219409, 7.0], [6.022451, 6.958703, 8.599827], [9.034997, 5.219409, 9.694126], [7.016341, 8.715824, 10.199654], [4.003795, 6.940878, 10.199654], [7.047216, 5.219409, 10.199654], [5.02856, 8.715824, 7.0], [8.041107, 6.940878, 7.0], [-3.706728, 7.127178, 15.754906], [-1.698363, 5.967647, 14.123654], [0.31, 7.127178, 15.754906], [2.318365, 5.967647, 14.123654], [4.326729, 7.127178, 15.754906], [6.335093, 5.967647, 14.123654], [-1.698364, 3.648589, 15.754906], [0.310001, 2.489059, 14.123654], [2.318364, 3.648589, 15.754906], [4.326729, 2.489059, 14.123654], [6.335093, 3.648589, 15.754906], [8.343458, 2.489059, 14.123654], [0.31, 0.17, 15.754906], [-3.706727, 9.446236, 14.123654], [4.326728, 0.17, 15.754906], [0.310001, 9.446236, 14.123654], [8.343457, 0.17, 15.754906], [4.326729, 9.446236, 14.123654]]}, "relaxed": {"symbols": ["Zn", "P", "S", "Zn", "P", "S", "S", "S", "S", "S", "Zn", "P", "S", "Zn", "P", "S", "S", "S", "S", "S", "Zn", "P", "S", "Zn", "P", "S", "S", "S", "S", "S", "Zn", "P", "S", "Zn", "P", "S", "S", "S", "S", "S", "Sb", "Sb", "Sb", "Sb", "Sb", "Sb", "Sb", "Sb", "Sb", "Sb", "Sb", "Sb", "Sb", "Sb", "Sb", "Sb", "Sb", "Sb"], "cell": [[12.050185, 0.0, 0.0], [-6.025092, 10.435766, 0.0], [0.0, 0.0, 22.566641]], "positions": [[-0.004368, 3.483463, 8.587511], [6.023153, 0.000503, 7.50034], [1.96743, -0.001229, 7.002289], [3.007853, 1.740216, 8.586459], [6.022499, -0.000344, 9.688583], [3.994346, 3.517302, 10.18162], [0.990914, 1.703513, 10.174795], [4.053771, 0.00025, 10.190426], [2.026723, 3.514305, 7.002568], [5.037619, 1.706559, 7.005081], [-3.015869, 8.696426, 8.587293], [3.009074, 5.220308, 7.500112], [-1.045234, 5.21917, 7.000882], [-0.002972, 6.960275, 8.585012], [3.007344, 5.223129, 9.688171], [0.989504, 8.723345, 10.168806], [-2.033726, 6.936268, 10.17034], [1.033425, 5.215063, 10.17973], [-0.98738, 8.7331, 7.000792], [2.025823, 6.925395, 7.0], [6.021244, 3.480801, 8.585145], [12.04795, 0.000842, 7.497925], [7.991187, 0.002837, 7.001211], [9.035895, 1.740457, 8.587595], [12.046405, 0.000865, 9.685005], [10.024621, 3.515206, 10.188506], [7.006485, 1.705733, 10.187151], [10.072674, 0.012308, 10.17182], [8.052686, 3.512608, 7.003888], [11.065559, 1.707703, 7.001472], [3.005998, 8.69819, 8.585988], [9.036396, 5.219391, 7.498932], [4.978749, 5.219706, 7.003727], [6.019761, 6.961155, 8.587386], [9.036973, 5.219865, 9.686586], [7.000724, 8.726063, 10.181637], [3.996973, 6.927835, 10.186866], [7.066443, 5.213389, 10.178152], [5.036992, 8.731806, 7.001452], [8.049245, 6.923246, 7.00132], [-3.70669, 7.128101, 15.552611], [-1.698803, 5.955976, 13.908853], [0.311093, 7.126799, 15.547673], [2.326134, 5.969333, 13.90538], [4.325745, 7.126498, 15.565548], [6.328433, 5.972676, 13.908054], [-1.700775, 3.645705, 15.566601], [0.303189, 2.49493, 13.908243], [2.320125, 3.64779, 15.552515], [4.329391, 2.480141, 13.906958], [6.336446, 3.648812, 15.553116], [8.348178, 2.493088, 13.902715], [0.311767, 0.170277, 15.552394], [-3.700437, 9.449161, 13.903368], [4.323909, 0.169972, 15.566641], [0.302312, 9.454271, 13.910367], [8.34559, 0.171498, 15.551026], [4.329348, 9.437371, 13.908027]]}}, "notes_on_the_results": {"warnings": ["One barrier is too near zero for this method to settle the type of alignment."]}, "run_times": ["r²SCAN+rVV10 relaxation of a free sheet in VASP, on 6×6 k-points (10 atoms): 965 s on 16 vCPUs (AMD EPYC).", "r²SCAN and HSE06 bands of a free sheet in VASP, on 6×6 k-points (10 atoms): 198 s on 60 vCPUs (AMD EPYC).", "r²SCAN bands of a free sheet with spin–orbit coupling in VASP, on 6×6 k-points (10 atoms): 126 s on 60 vCPUs (Intel Xeon).", "r²SCAN+rVV10 relaxation of a free sheet in VASP, on 8×8 k-points (2 atoms): 122 s on 16 vCPUs (AMD EPYC).", "r²SCAN and HSE06 bands of a free sheet in VASP, on 12×12 k-points (2 atoms): 105 s on 16 vCPUs (AMD EPYC).", "r²SCAN bands of a free sheet with spin–orbit coupling in VASP, on 24×24 k-points (2 atoms): 168 s on 16 vCPUs (AMD EPYC).", "r²SCAN+rVV10 search for the stack's spacing in VASP, on 2×2 k-points (58 atoms): 1,130 s on 60 vCPUs (Intel Xeon).", "r²SCAN+rVV10 relaxation of the stack in VASP, on 2×2 k-points (58 atoms): 5,143 s on 60 vCPUs (AMD EPYC).", "r²SCAN+rVV10 energy and dipole of the stack in VASP, on 2×2 k-points (58 atoms): 387 s on 60 vCPUs (Intel Xeon).", "r²SCAN+rVV10 energy and dipole of the stack's lower sheet in VASP, on 2×2 k-points (40 atoms): 109 s on 60 vCPUs (Intel Xeon).", "r²SCAN+rVV10 energy and dipole of the stack's upper sheet in VASP, on 2×2 k-points (18 atoms): 117 s on 60 vCPUs (Intel Xeon)."]}